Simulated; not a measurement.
{"formula": "LaSe2", "space_group": "P2_1/c", "property": "point defect", "of": {"defect": "O on Se's site", "site": ["Se", "4e", 0.1344, 0.7418, 0.1253]}, "method": {"name": "HSE06 supercell at one k-point, with the atoms held where r²SCAN+rVV10 left them after a search in PBEsol, and corrected for its size", "program": "VASP 6.6.1, with our DFT code for the band gap and the permittivities, and pydefect 0.10.1 for the correction", "known_error": "This sort of defect wasn't checked systematically, but donors' levels deeper than 0.1 eV were 0.3 eV from measured ones on average, and anion vacancies' 0.5 eV."}, "notes": ["Charges from +2 to −2 were calculated, in a supercell of 48 atoms whose images lie 12.0 Å apart. There, at one mean-value k-point, away from Γ, VASP relaxed 16 defect structures with PBEsol, and then, with r²SCAN+rVV10, the best at each charge that the defect held. A relaxation stops, often at its first step in the second functional, once it is predicted to gain under 4 meV more in the first or 8 meV in the second, and that gain is counted. One that runs out of steps may have up to 50 meV left. The size correction (after Kumagai and Oba) uses a static permittivity of 17 to 41 by axis. Of two sites it is on the one that is lowest at a charge of 0, by 0.45 eV in PBEsol. Its other charges were started only there, and on another site its levels may differ.", "VASP then ran HSE06 on one of the defect's structures and on the perfect cell, with the atoms held. Those are the states that were stable in r²SCAN or might become so, and the hybrid hasn't tested any other charge. The valence-band top is the perfect cell's highest level, moved by r²SCAN's step from its k-point to the true top, and the gap of 0.7 eV is HSE06's by our DFT code.", "An electron that might trap itself beside it wasn't sought. Only the nearest neighbours are listed, so longer bonds may be left out."], "caution": "Some of these results are doubtful; see the notes after them.", "values": {"host_band_gap_eV": 0.68, "stable_charges": [0], "transition_levels": []}, "structure": {"cell": {"a": 8.585, "b": 4.262, "c": 8.516, "beta": 90.16}, "sites": [["La", "4e", 0.2236, 0.2211, 0.3727], ["Se", "4e", 0.1344, 0.7418, 0.1253], ["Se", "4e", 0.4978, 0.6762, 0.384]], "relaxed_in": "r²SCAN+rVV10", "starting_structure": "a calculated one from the Materials Project"}, "ground_state": {"method": "r²SCAN+rVV10", "program": "our DFT code", "energy_above_hull_meV_per_atom": 0, "magnetic_order": "none"}, "notes_on_the_results": {"notes": ["The defect is neutral at every Fermi level, with no level found in the gap. No positive state was found to be stable in the gap. No negative state was found to be stable in the gap.", "Counting from the valence-band top, the study from r²SCAN+rVV10's energies, in the same gap, has no level in the gap.", "At a charge of 0, it has 3 La at 2.35 to 2.44 Å, where Se had 5 La at 3.02 to 3.23 Å and 1 Se at 3.66 Å (of which 2 La are now 3.80 to 4.15 Å away and 1 Se is now 3.90 Å away), and lies 0.8 Å off the site.", "Much of the conduction-band bottom lies on La, whose 4f levels r²SCAN+rVV10 misplaces, so the defect's levels are less sure than usual.", "The remaining notes are on the crystal's structure and ground state.", "In r²SCAN+rVV10, a gap as narrow as this crystal's is often half the real one, or less."]}, "run_times": {"this_property": ["Our DFT code, r²SCAN single point, 2 runs (12 atoms): 10 s (36 k-points) and 18 s (108 k-points) on 4 vCPUs (AMD EPYC).", "Our DFT code, r²SCAN single point with band energies (12 atoms, 72 k-points, bands at 147 k-points): 20 s on 16 vCPUs (AMD EPYC).", "Our DFT code, r²SCAN single point with band energies, 3 runs (12 atoms, 72 k-points): from 13 s (bands at 4 k-points) to 19 s (bands at 31 k-points) on 4 vCPUs (AMD EPYC), summing to 49 s.", "Our DFT code, HSE06 single point with band energies (12 atoms, 72 k-points, bands at 2 k-points): 6.6 min on 16 vCPUs (AMD EPYC).", "Our DFT code, r²SCAN DFPT Γ-point phonons, permittivity and Born charges with their ground state (12 atoms, 72 k-points, 270-point k-mesh for the density and further k-points of its own for the field's response): 4.4 min on 16 vCPUs (AMD EPYC).", "pydefect, finite-size charge corrections, 14 runs: 2 s each on 4 vCPUs, summing to 28 s.", "Its runs, timed or not, include those on the perfect crystal, and the semilocal search for the defect's structures."]}}